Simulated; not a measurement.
{"formula": "AuBi2Sb2", "space_group": "C2/m", "property": "Bader charges", "method": {"name": "r²SCAN+rVV10, with Bader's analysis of the density", "program": "our DFT code", "known_error": "In our tests on over 100 crystals, our DFT code's and VASP's mean charges of an element differed by 0.01 e in the median, and by about 0.3 e at most, in perchlorates, where our DFT code's match a calculation with all the electrons."}, "notes": ["A Bader charge is not an oxidation state: in a salt it's usually smaller, and in an alloy it also counts how the atoms share the space.", "Our own script averages the atoms' charges, and gives any maximum of the density on a bond between two like atoms of a non-metal or metalloid to those atoms.", "Electrons between the atoms, as in an electride, count as an atom's unless the density has a maximum there.", "The values leave out spin–orbit coupling."], "structure": {"cell": {"a": 12.975, "b": 4.28, "c": 5.213, "beta": 105.15}, "sites": [["Au", "2a", 0, 0, 0], ["Bi", "4i", 0.1903, 0, 0.7932], ["Sb", "4i", 0.4159, 0, 0.6641]], "relaxed_in": "r²SCAN+rVV10", "starting_structure": "a calculated one from the Alexandria database"}, "values": {"mean_charges_e": {"Au": -0.62, "Bi": 0.18, "Sb": 0.13}, "mean_basin_volumes_Å3": {"Au": 24.6, "Bi": 30.0, "Sb": 27.6}}, "ground_state": {"method": "r²SCAN+rVV10", "program": "our DFT code", "energy_above_hull_meV_per_atom": 62, "magnetic_order": "none"}, "notes_on_the_results": {"notes": ["The remaining notes are on the crystal's structure and ground state.", "The crystal's relaxation began in space group P-1 with 5 atoms in the primitive cell, and ended within 0.03 Å of the higher symmetry of space group C2/m."]}, "run_times": {"this_property": ["Our DFT code, r²SCAN+rVV10 single point with Bader charges (5 atoms, 672 k-points): 12 s on 16 vCPUs (AMD EPYC)."]}}